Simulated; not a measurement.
{"series": "on bare monoclinic HfO₂(-111): SiH₃L dissociates at its bond to L", "what_changes": "the ligand L", "about": "These values are gathered from the members' own records, and the series may have further members that aren't given here. A pair of members is compared in the methods that have both. The methods disagree on it if two put it in opposite orders, each by more than any stated margin, and it's otherwise too close to tell if one is within that margin. Signs are counted likewise. A percentage is null where the mean size is within the margin. Agreement between methods doesn't show that they're right.", "quantities": [{"quantity": "the barrier from the lowest earlier minimum on the surface to the saddle, in eV", "methods_and_checks": ["Plane-wave PAW DFT on slabs in VASP 6.6.1, with no zero-point terms. A learned potential proposed the structures, r²SCAN+rVV10 converged them, and any other method is a single point on those. This sort of step missed our check against measurements. Against 2 measured activation energies of water's and methanol's sticking on Si(001), with zero-point terms added, r²SCAN+rVV10 was off by 0.45 eV on average (123% of their mean size), and too low in each. On the same structures the error was 0.27 eV (74%) in HSE06-D3(BJ), 0.33 eV (92%) in rev-vdW-DF2, 0.15 eV (40%) in RPBE. An apparent activation energy of sticking is only a rough measure of the saddle's energy from the gas. No precursor was checked. These checks, and any counts of repeated searches, are from calculations in our DFT code, another code. On our DFT code's structures for 81 cases, VASP's barriers and energies differed from that code's by a mean 0.016 eV in r²SCAN+rVV10 (1.4% of their mean size), by 0.009 eV or less in HSE06-D3(BJ) and RPBE (under 1%), and by 0.031 eV in rev-vdW-DF2 (3%). In the 38 quickest of 64 cases that were repeated whole, r²SCAN+rVV10's values differed by a median 0.013 eV (1%). But three of those searches ended with another path or site, and had values up to fourfold, or 1.5 eV, apart. RPBE has no dispersion term, so can put a state that dispersion binds, as it does a large adsorbed molecule, far too high. The methods' agreement is therefore also counted without it."], "members": [{"member": "NSi₂H₆", "note": "Its own record lists a doubt.", "r²SCAN+rVV10": 0.09, "HSE06-D3(BJ)": 0.11, "rev-vdW-DF2": 0.09, "RPBE": 0.05}, {"member": "NiPr₂", "note": "Its own record lists a doubt.", "r²SCAN+rVV10": 0.07, "HSE06-D3(BJ)": 0.08, "rev-vdW-DF2": 0.06, "RPBE": -0.03}, {"member": "SiH₃", "note": "Its value was withheld."}], "agreement": {"margin": 0.03, "all methods but RPBE": {"on_each_member's_sign": {"agree": 2, "disagree": 0}, "on_each_pair's_order": {"agree": 0, "disagree": 0, "too_close_to_tell": 1}}, "all methods": {"on_each_member's_sign": {"agree": 1, "disagree": 0, "too_close_to_tell": 1}, "on_each_pair's_order": {"agree": 0, "disagree": 0, "too_close_to_tell": 1}}, "HSE06-D3(BJ) against r²SCAN+rVV10": {"on_each_member's_sign": {"agree": 2, "disagree": 0}, "on_each_pair's_order": {"agree": 0, "disagree": 0, "too_close_to_tell": 1}, "mean_difference": 0.015, "mean_absolute_difference_as_percent_of_the_mean_size": 18.8, "mean_absolute_difference_in_changes_between_members_as_percent_of_their_mean_size": null}, "rev-vdW-DF2 against r²SCAN+rVV10": {"on_each_member's_sign": {"agree": 2, "disagree": 0}, "on_each_pair's_order": {"agree": 0, "disagree": 0, "too_close_to_tell": 1}, "mean_difference": -0.005, "mean_absolute_difference_as_percent_of_the_mean_size": 6.3, "mean_absolute_difference_in_changes_between_members_as_percent_of_their_mean_size": null}, "RPBE against r²SCAN+rVV10": {"on_each_member's_sign": {"agree": 1, "disagree": 0, "too_close_to_tell": 1}, "on_each_pair's_order": {"agree": 0, "disagree": 0, "too_close_to_tell": 1}, "mean_difference": -0.07, "mean_absolute_difference_as_percent_of_the_mean_size": 87.5, "mean_absolute_difference_in_changes_between_members_as_percent_of_their_mean_size": null}}}, {"quantity": "the largest rise on the whole way from the reactants to the products, any desorption included, in eV", "methods_and_checks": ["Plane-wave PAW DFT on slabs in VASP 6.6.1, with no zero-point terms. A learned potential proposed the structures, r²SCAN+rVV10 converged them, and any other method is a single point on those. This sort of step missed our check against measurements. Against 2 measured activation energies of water's and methanol's sticking on Si(001), with zero-point terms added, r²SCAN+rVV10 was off by 0.45 eV on average (123% of their mean size), and too low in each. On the same structures the error was 0.27 eV (74%) in HSE06-D3(BJ), 0.33 eV (92%) in rev-vdW-DF2, 0.15 eV (40%) in RPBE. An apparent activation energy of sticking is only a rough measure of the saddle's energy from the gas. No precursor was checked. These checks, and any counts of repeated searches, are from calculations in our DFT code, another code. On our DFT code's structures for 81 cases, VASP's barriers and energies differed from that code's by a mean 0.016 eV in r²SCAN+rVV10 (1.4% of their mean size), by 0.009 eV or less in HSE06-D3(BJ) and RPBE (under 1%), and by 0.031 eV in rev-vdW-DF2 (3%). In the 38 quickest of 64 cases that were repeated whole, r²SCAN+rVV10's values differed by a median 0.013 eV (1%). But three of those searches ended with another path or site, and had values up to fourfold, or 1.5 eV, apart. RPBE has no dispersion term, so can put a state that dispersion binds, as it does a large adsorbed molecule, far too high. The methods' agreement is therefore also counted without it."], "members": [{"member": "NSi₂H₆", "note": "Its own record lists a doubt.", "r²SCAN+rVV10": 0.09, "HSE06-D3(BJ)": 0.11, "rev-vdW-DF2": 0.09, "RPBE": 0.32}, {"member": "NiPr₂", "note": "Its own record lists a doubt.", "r²SCAN+rVV10": 0.07, "HSE06-D3(BJ)": 0.08, "rev-vdW-DF2": 0.06, "RPBE": 0.96}, {"member": "SiH₃", "note": "Its value was withheld."}], "agreement": {"margin": 0.03, "all methods but RPBE": {"on_each_member's_sign": {"agree": 2, "disagree": 0}, "on_each_pair's_order": {"agree": 0, "disagree": 0, "too_close_to_tell": 1}}, "all methods": {"on_each_member's_sign": {"agree": 2, "disagree": 0}, "on_each_pair's_order": {"agree": 0, "disagree": 0, "too_close_to_tell": 1}}, "HSE06-D3(BJ) against r²SCAN+rVV10": {"on_each_member's_sign": {"agree": 2, "disagree": 0}, "on_each_pair's_order": {"agree": 0, "disagree": 0, "too_close_to_tell": 1}, "mean_difference": 0.015, "mean_absolute_difference_as_percent_of_the_mean_size": 18.8, "mean_absolute_difference_in_changes_between_members_as_percent_of_their_mean_size": null}, "rev-vdW-DF2 against r²SCAN+rVV10": {"on_each_member's_sign": {"agree": 2, "disagree": 0}, "on_each_pair's_order": {"agree": 0, "disagree": 0, "too_close_to_tell": 1}, "mean_difference": -0.005, "mean_absolute_difference_as_percent_of_the_mean_size": 6.3, "mean_absolute_difference_in_changes_between_members_as_percent_of_their_mean_size": null}, "RPBE against r²SCAN+rVV10": {"on_each_member's_sign": {"agree": 2, "disagree": 0}, "on_each_pair's_order": {"agree": 0, "disagree": 0, "too_close_to_tell": 1}, "mean_difference": 0.56, "mean_absolute_difference_as_percent_of_the_mean_size": 700.0, "mean_absolute_difference_in_changes_between_members_as_percent_of_their_mean_size": null}}}, {"quantity": "the saddle's energy from the gas, in eV", "methods_and_checks": ["Plane-wave PAW DFT on slabs in VASP 6.6.1, with no zero-point terms. A learned potential proposed the structures, r²SCAN+rVV10 converged them, and any other method is a single point on those. This sort of step missed our check against measurements. Against 2 measured activation energies of water's and methanol's sticking on Si(001), with zero-point terms added, r²SCAN+rVV10 was off by 0.45 eV on average (123% of their mean size), and too low in each. On the same structures the error was 0.27 eV (74%) in HSE06-D3(BJ), 0.33 eV (92%) in rev-vdW-DF2, 0.15 eV (40%) in RPBE. An apparent activation energy of sticking is only a rough measure of the saddle's energy from the gas. No precursor was checked. These checks, and any counts of repeated searches, are from calculations in our DFT code, another code. On our DFT code's structures for 81 cases, VASP's barriers and energies differed from that code's by a mean 0.016 eV in r²SCAN+rVV10 (1.4% of their mean size), by 0.009 eV or less in HSE06-D3(BJ) and RPBE (under 1%), and by 0.031 eV in rev-vdW-DF2 (3%). In the 38 quickest of 64 cases that were repeated whole, r²SCAN+rVV10's values differed by a median 0.013 eV (1%). But three of those searches ended with another path or site, and had values up to fourfold, or 1.5 eV, apart. RPBE has no dispersion term, so can put a state that dispersion binds, as it does a large adsorbed molecule, far too high. The methods' agreement is therefore also counted without it."], "members": [{"member": "NSi₂H₆", "note": "Its own record lists a doubt.", "r²SCAN+rVV10": -1.67, "HSE06-D3(BJ)": -1.95, "rev-vdW-DF2": -1.36, "RPBE": 0.32}, {"member": "NiPr₂", "note": "Its own record lists a doubt.", "r²SCAN+rVV10": -1.41, "HSE06-D3(BJ)": -1.55, "rev-vdW-DF2": -1.08, "RPBE": 0.93}, {"member": "SiH₃", "note": "Its own record lists a doubt.", "r²SCAN+rVV10": -0.5, "HSE06-D3(BJ)": -0.67, "rev-vdW-DF2": -0.37, "RPBE": 0.74}], "agreement": {"margin": 0.03, "all methods but RPBE": {"on_each_member's_sign": {"agree": 3, "disagree": 0}, "on_each_pair's_order": {"agree": 3, "disagree": 0}}, "all methods": {"on_each_member's_sign": {"agree": 0, "disagree": 3}, "on_each_pair's_order": {"agree": 2, "disagree": 1}}, "HSE06-D3(BJ) against r²SCAN+rVV10": {"on_each_member's_sign": {"agree": 3, "disagree": 0}, "on_each_pair's_order": {"agree": 3, "disagree": 0}, "mean_difference": -0.197, "mean_absolute_difference_as_percent_of_the_mean_size": 16.5, "mean_absolute_difference_in_changes_between_members_as_percent_of_their_mean_size": 12.0}, "rev-vdW-DF2 against r²SCAN+rVV10": {"on_each_member's_sign": {"agree": 3, "disagree": 0}, "on_each_pair's_order": {"agree": 3, "disagree": 0}, "mean_difference": 0.257, "mean_absolute_difference_as_percent_of_the_mean_size": 21.5, "mean_absolute_difference_in_changes_between_members_as_percent_of_their_mean_size": 17.1}, "RPBE against r²SCAN+rVV10": {"on_each_member's_sign": {"agree": 0, "disagree": 3}, "on_each_pair's_order": {"agree": 2, "disagree": 1}, "mean_difference": 1.86, "mean_absolute_difference_as_percent_of_the_mean_size": 155.6, "mean_absolute_difference_in_changes_between_members_as_percent_of_their_mean_size": 94.0}}}, {"quantity": "the adsorption energy, in eV", "methods_and_checks": ["Plane-wave PAW DFT on slabs in VASP 6.6.1, with no zero-point terms. A learned potential proposed the structures, r²SCAN+rVV10 converged them, and any other method is a single point on those. This sort of step missed our check against measurements. Against 2 measured activation energies of water's and methanol's sticking on Si(001), with zero-point terms added, r²SCAN+rVV10 was off by 0.45 eV on average (123% of their mean size), and too low in each. On the same structures the error was 0.27 eV (74%) in HSE06-D3(BJ), 0.33 eV (92%) in rev-vdW-DF2, 0.15 eV (40%) in RPBE. An apparent activation energy of sticking is only a rough measure of the saddle's energy from the gas. No precursor was checked. These checks, and any counts of repeated searches, are from calculations in our DFT code, another code. On our DFT code's structures for 81 cases, VASP's barriers and energies differed from that code's by a mean 0.016 eV in r²SCAN+rVV10 (1.4% of their mean size), by 0.009 eV or less in HSE06-D3(BJ) and RPBE (under 1%), and by 0.031 eV in rev-vdW-DF2 (3%). In the 38 quickest of 64 cases that were repeated whole, r²SCAN+rVV10's values differed by a median 0.013 eV (1%). But three of those searches ended with another path or site, and had values up to fourfold, or 1.5 eV, apart. RPBE has no dispersion term, so can put a state that dispersion binds, as it does a large adsorbed molecule, far too high. The methods' agreement is therefore also counted without it."], "members": [{"member": "NSi₂H₆", "note": "Its own record lists a doubt.", "r²SCAN+rVV10": -1.76, "HSE06-D3(BJ)": -2.07, "rev-vdW-DF2": -1.45, "RPBE": 0.26}, {"member": "NiPr₂", "note": "Its own record lists a doubt.", "r²SCAN+rVV10": -1.49, "HSE06-D3(BJ)": -1.62, "rev-vdW-DF2": -1.14, "RPBE": 0.96}, {"member": "SiH₃", "note": "Its own record lists a doubt.", "r²SCAN+rVV10": -1.09, "HSE06-D3(BJ)": -1.27, "rev-vdW-DF2": -0.84, "RPBE": 0.41}], "agreement": {"margin": 0.03, "all methods but RPBE": {"on_each_member's_sign": {"agree": 3, "disagree": 0}, "on_each_pair's_order": {"agree": 3, "disagree": 0}}, "all methods": {"on_each_member's_sign": {"agree": 0, "disagree": 3}, "on_each_pair's_order": {"agree": 2, "disagree": 1}}, "HSE06-D3(BJ) against r²SCAN+rVV10": {"on_each_member's_sign": {"agree": 3, "disagree": 0}, "on_each_pair's_order": {"agree": 3, "disagree": 0}, "mean_difference": -0.207, "mean_absolute_difference_as_percent_of_the_mean_size": 14.3, "mean_absolute_difference_in_changes_between_members_as_percent_of_their_mean_size": 26.9}, "rev-vdW-DF2 against r²SCAN+rVV10": {"on_each_member's_sign": {"agree": 3, "disagree": 0}, "on_each_pair's_order": {"agree": 3, "disagree": 0}, "mean_difference": 0.303, "mean_absolute_difference_as_percent_of_the_mean_size": 21.0, "mean_absolute_difference_in_changes_between_members_as_percent_of_their_mean_size": 14.9}, "RPBE against r²SCAN+rVV10": {"on_each_member's_sign": {"agree": 0, "disagree": 3}, "on_each_pair's_order": {"agree": 2, "disagree": 1}, "mean_difference": 1.99, "mean_absolute_difference_as_percent_of_the_mean_size": 137.6, "mean_absolute_difference_in_changes_between_members_as_percent_of_their_mean_size": 141.8}}}, {"quantity": "the reaction energy, in eV", "methods_and_checks": ["Plane-wave PAW DFT on slabs in VASP 6.6.1, with no zero-point terms. A learned potential proposed the structures, r²SCAN+rVV10 converged them, and any other method is a single point on those. This sort of step missed our check against measurements. Against 2 measured activation energies of water's and methanol's sticking on Si(001), with zero-point terms added, r²SCAN+rVV10 was off by 0.45 eV on average (123% of their mean size), and too low in each. On the same structures the error was 0.27 eV (74%) in HSE06-D3(BJ), 0.33 eV (92%) in rev-vdW-DF2, 0.15 eV (40%) in RPBE. An apparent activation energy of sticking is only a rough measure of the saddle's energy from the gas. No precursor was checked. These checks, and any counts of repeated searches, are from calculations in our DFT code, another code. On our DFT code's structures for 81 cases, VASP's barriers and energies differed from that code's by a mean 0.016 eV in r²SCAN+rVV10 (1.4% of their mean size), by 0.009 eV or less in HSE06-D3(BJ) and RPBE (under 1%), and by 0.031 eV in rev-vdW-DF2 (3%). In the 38 quickest of 64 cases that were repeated whole, r²SCAN+rVV10's values differed by a median 0.013 eV (1%). But three of those searches ended with another path or site, and had values up to fourfold, or 1.5 eV, apart. RPBE has no dispersion term, so can put a state that dispersion binds, as it does a large adsorbed molecule, far too high. The methods' agreement is therefore also counted without it."], "members": [{"member": "NSi₂H₆", "note": "Its own record lists a doubt.", "r²SCAN+rVV10": -2.25, "HSE06-D3(BJ)": -2.55, "rev-vdW-DF2": -1.92, "RPBE": -0.37}, {"member": "NiPr₂", "note": "Its own record lists a doubt.", "r²SCAN+rVV10": -1.64, "HSE06-D3(BJ)": -1.79, "rev-vdW-DF2": -1.33, "RPBE": 0.39}, {"member": "SiH₃", "note": "Its own record lists a doubt.", "r²SCAN+rVV10": -1.48, "HSE06-D3(BJ)": -1.69, "rev-vdW-DF2": -1.25, "RPBE": -0.02}], "agreement": {"margin": 0.03, "all methods but RPBE": {"on_each_member's_sign": {"agree": 3, "disagree": 0}, "on_each_pair's_order": {"agree": 3, "disagree": 0}}, "all methods": {"on_each_member's_sign": {"agree": 1, "disagree": 1, "too_close_to_tell": 1}, "on_each_pair's_order": {"agree": 2, "disagree": 1}}, "HSE06-D3(BJ) against r²SCAN+rVV10": {"on_each_member's_sign": {"agree": 3, "disagree": 0}, "on_each_pair's_order": {"agree": 3, "disagree": 0}, "mean_difference": -0.22, "mean_absolute_difference_as_percent_of_the_mean_size": 12.3, "mean_absolute_difference_in_changes_between_members_as_percent_of_their_mean_size": 19.5}, "rev-vdW-DF2 against r²SCAN+rVV10": {"on_each_member's_sign": {"agree": 3, "disagree": 0}, "on_each_pair's_order": {"agree": 3, "disagree": 0}, "mean_difference": 0.29, "mean_absolute_difference_as_percent_of_the_mean_size": 16.2, "mean_absolute_difference_in_changes_between_members_as_percent_of_their_mean_size": 13.0}, "RPBE against r²SCAN+rVV10": {"on_each_member's_sign": {"agree": 1, "disagree": 1, "too_close_to_tell": 1}, "on_each_pair's_order": {"agree": 2, "disagree": 1}, "mean_difference": 1.79, "mean_absolute_difference_as_percent_of_the_mean_size": 100.0, "mean_absolute_difference_in_changes_between_members_as_percent_of_their_mean_size": 74.0}}}]}